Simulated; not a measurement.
{"formula": "FrIBr2", "space_group": "R-3m", "property": "band gap under pressure", "method": {"name": "r²SCAN+rVV10, from cells of slightly less and more volume with the shape and atoms relaxed, at 0 K", "program": "dft", "known_error": "In our tests of r²SCAN on nine mostly stiff crystals without moments, the gap's dE/d ln V was on average 1.0 eV from the measured one and its dE/dP 7 meV per GPa, though a soft crystal's error per GPa can be many times that."}, "notes": ["The slopes leave out spin–orbit coupling, which can change them.", "The remaining notes are on the crystal's structure and ground state.", "Nearly all the compounds of Fr from which the hull is built are copies of like elements' compounds, so a missing competing phase is likelier than usual.", "The gap of a halide in r²SCAN+rVV10 is typically 25 to 35% too narrow, by our tests.", "With spin–orbit coupling a gap in r²SCAN+rVV10 is usually too narrow, so it needn't be nearer the real one than the gap without."], "caution": "Some of these results are doubtful; see the notes after them.", "values": {"gap_slope_with_pressure_meV_per_GPa": -73.1, "gap_slope_with_log_volume_eV": 1.02, "least_direct_gap_slope_with_log_volume_eV": 0.52, "hydrostatic_bulk_modulus_GPa": 13.9}, "structure": {"cell": {"a": 6.524, "c": 12.875}, "sites": [["Fr", "3a", 0, 0, 0], ["I", "3b", 0, 0, 0.5], ["Br", "6c", 0, 0, 0.2893]], "relaxed_in": "r²SCAN+rVV10", "starting_structure": "a guess, made by putting other elements into another crystal's structure, with its cell estimated from like compounds, by learned potentials and a fit to DFT's volumes"}, "ground_state": {"method": "r²SCAN+rVV10", "program": "dft", "energy_above_hull_meV_per_atom": 0, "band_gap_eV": 2.07, "band_gap_with_spin_orbit_eV": 1.93, "magnetic_order": "none"}, "notes_on_the_results": {"notes": ["With 2% less and more volume (steps of 0.02 in ln V), and the shape and atoms relaxed, the pressure changes by +0.29 and −0.26 GPa, which is a bulk modulus of 13.9 GPa. Each 1% of volume changes a by 0.36% and c by 0.28%.", "The r²SCAN+rVV10 gap changes by −21 meV when squeezed and by +20 meV when stretched, so dE/d ln V is 1.02 eV and dE/dP is −73.1 meV per GPa.", "The least direct gap changes by −11 meV when squeezed and by +10 meV when stretched, so its dE/d ln V is 0.52 eV and its dE/dP is −37.3 meV per GPa.", "A slope of under 1 eV in the volume is within the method's error, so even its sign is unsure."]}, "run_times": {"this_property": ["r²SCAN+rVV10 relaxation in a fixed cell, 5 runs (4 atoms, 7×7×7 k-mesh): from 34 s (1 step) to 68 s (3 steps) on 4 vCPUs (Intel Xeon), summing to 3.9 min.", "r²SCAN+rVV10 single point with band energies, 3 runs (4 atoms, 4×4×4 k-mesh, bands at 39 k-points): 17 to 18 s each on 4 vCPUs (Intel Xeon), summing to 53 s.", "Together these used 19 vCPU-minutes."]}}